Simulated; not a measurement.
{"formula": "CdSiN2", "space_group": "I-42d", "property": "surface energy and band edges", "of": {"face": "(1 0 2)", "termination": "N, with Cd2Si2N2 at 0.29 Å beneath it as cut"}, "method": {"name": "r²SCAN on a slab, with HSE06 for the band edges that are marked so", "program": "dft", "known_error": "In our tests on ten faces, ionisation energies were on average 0.4 eV off in HSE06 and 0.8 in r²SCAN, and up to 1.1 and 1.7 too low (MgO), and seven faces' affinities 0.3 and 0.4 eV off on average, and up to 0.9 and 1.2; the surface energy is untested."}, "notes": ["The band edges are the crystal's own, and leave out the face's states in the gap.", "The cut breaks 6.6 Cd–N (2.28 Å) and 6.6 Si–N (1.75 Å) bonds per nm², for the two new faces together.", "The slab is bare and stoichiometric. A learned potential (PET-OMat) chose its cut and starting positions, from which r²SCAN relaxed it, with its middle held. A reconstruction may have been missed.", "The remaining notes are on the crystal's structure and ground state.", "The gap in r²SCAN is typically 20 to 30% too narrow, by our tests."], "structure": {"cell": {"a": 4.801, "c": 8.165}, "sites": [["Cd", "4a", 0, 0, 0], ["Si", "4b", 0, 0, 0.5], ["N", "8d", 0.3429, 0.25, 0.125]], "relaxed_in": "r²SCAN", "starting_structure": "a calculated one from the Alexandria database", "slab": {"atoms": 88, "thickness_A": 17.1, "surface_cell": {"a": 4.8, "b": 12.6, "gamma": 90.0}}}, "values": {"surface_energy_J_per_m2": 2.03, "ionisation_energy_eV": 6.04, "electron_affinity_eV": 3.85, "ionisation_energy_hse06_eV": 6.51, "electron_affinity_hse06_eV": 3.5, "gap_at_face_eV": 1.38, "filled_surface_states_above_valence_top_eV": 0.66, "empty_surface_states_below_conduction_bottom_eV": 0.15, "tensile_surface_stress_averaged_over_directions_N_per_m": -0.5, "outer_atoms_move_out_from_slab_middle_A": {"N": 0.08}}, "ground_state": {"method": "r²SCAN", "program": "dft", "energy_above_hull_meV_per_atom": 23, "magnetic_order": "none"}, "notes_on_the_results": {"notes": ["The remaining notes are on the crystal's structure and ground state.", "Another structure of this formula, one from the Materials Project in space group Pna2_1, lies 6 meV per atom below the crystal."]}, "run_times": {"this_property": ["The learned potential PET-OMat, first guess at the structure, which DFT may not use (8 atoms): 15 s on 4 vCPUs (AMD EPYC).", "The learned potential PET-OMat, screening and relaxations of candidate slabs, 3 runs (at most 128 atoms): from 81 s (1 face) to 10 min (13 faces) on 16 vCPUs (AMD EPYC), summing to 14 min.", "r²SCAN relaxation in a fixed cell, 6 runs (cell with vacuum): from 35 s (48 atoms, 16 k-points, 5 steps) to 70 s (88 atoms, 8 k-points, 5 steps) on 16 vCPUs (AMD EPYC), summing to 4.9 min.", "r²SCAN single point, 9 runs: from 7 s (8 atoms, 128 k-points) to 1.9 min (8 atoms, 2,112 k-points) on 4 vCPUs (AMD EPYC), summing to 5.1 min.", "r²SCAN single point, 7 runs (cell with vacuum): from 20 s (48 atoms, 15 k-points) to 2.9 min (40 atoms, 132 k-points) on 16 vCPUs (AMD EPYC), summing to 6.4 min.", "r²SCAN single point with band energies, 3 runs (cell with vacuum): from 64 s (48 atoms, 16 k-points, bands at 38 k-points) to 2.0 min (80 atoms, 15 k-points, bands at 18 k-points) on 16 vCPUs (AMD EPYC), summing to 4.8 min.", "r²SCAN single point with band energies, 2 runs (8 atoms, bands at 1 k-point): 7 s (5×5×5 k-mesh) and 7 s (75 k-points) on 4 vCPUs (AMD EPYC).", "HSE06 single point with band energies (8 atoms, 5×5×5 k-mesh, bands at 2 k-points): 19 s on 16 vCPUs (AMD EPYC).", "HSE06 single point, 3 runs (cell with vacuum): from 3.4 min (32 atoms, 9 k-points) to 11 min (48 atoms, 6 k-points) on 16 vCPUs (AMD EPYC), summing to 21 min.", "Together these used 14 vCPU-hours.", "These runs were for 4 cuts of its faces together."]}}